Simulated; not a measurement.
{"property": "hyperfine couplings of a paramagnetic defect, as ESR and ENDOR would see them", "host": "polar orthorhombic HfO₂", "formula": "HfO2", "defect": "Si on a site of Hf next to an interstitial H", "symbol": "Si_Hf–H_i", "charge": 0, "spin_S": "1/2", "method": "Every coupling is calculated by DFT, and not measured, in the plane-wave PAW program VASP 6.6.1 (a patched build), with the tensors as in Szász, Hornos, Marsman and Gali (Phys. Rev. B 88, 075202). Each is under its method's name: the screened hybrid HSE06; DD-PBE0, an unscreened hybrid with a share of 1/ε∞ = 0.212 of exact exchange (with ε∞ from r²SCAN in our DFT code); the meta-GGA r²SCAN; or the GGA PBEsol. With less exact exchange a trapped carrier tends to spread further. The cell has 144 sites, on r²SCAN's lattice from our DFT code, with the Γ point alone, a cutoff of 400 eV and the PAW files H, Hf_sv, O and Si_GW. The starting structure and the spin came from an earlier search over sites, shapes and spins, in r²SCAN and HSE06 in our DFT code. HSE06 relaxed it at that spin, aiming at forces under 0.05 eV/Å. Each method was then made self-consistent at that one structure and spin, from HSE06's orbitals. The contact term includes VASP's perturbative term for the core's polarisation at O, which VASP finds with a GGA's potential in every method. It leaves out the frozen core's polarisation at Hf and Si. No quadrupole coupling is given for Hf, as the field gradient there depends too much on the PAW file or on spin–orbit coupling. The calculation is scalar-relativistic, with no spin–orbit coupling, and so has no g shift and no orbital term. It has no vibrations either. Nuclear spins, moments and abundances are from EasySpin's table, after Stone (IAEA INDC(NDS)-0658 and 0650).", "lab_check": "For nuclei other than transition-metal guests' own, the method passed its check against 73 measured couplings of 45 centres: HSE06's median error in a coupling's size was 7%, with 65 within 30%. DD-PBE0's was 7%, r²SCAN's 10% and PBEsol's 19%. HSE06's median error in 16 measured quadrupole couplings' sizes was 8%, and 58 of 71 centres had the point group of their source's model. Signs weren't checked, and many of the measured values were read from abstracts or from others' tables. Another 8 measured centres have no finished calculation.", "known_error": "In tests in HSE06 on a few centres, the largest coupling of the atom with the most spin changed by up to 7% in a cell twice as large (5 centres, in SiC, AlN, Si₃N₄ and HfO₂), by up to 3% with a higher cutoff and finer grids (9 centres), and by under 1% when relaxed further (10). In the first two of those tests, weaker couplings changed by up to 11% and 6%. All of those were at the Γ point. For five more centres in smaller cells of InGaZnO₄, In₂O₃ and ZnO, three of them at a mean-value point, the higher cutoff and finer grids changed none by over 4%. In narrower gaps the spin reaches further, and the errors are larger: for Se⁺ in Si, in PBEsol, 512 sites on a mesh changed the nearest Si's coupling by about 20%, and a weaker one by over a factor of two. Each PAW file was tested on a few small radicals or free ions, against all-electron X2C in PySCF in the same functional, with the coupling's operator by our own code. Each isotope below has VASP's error in a for the worst test with s-like spin, and for the worst with pure p or d spin, whose a comes from polarisation alone, where there was such a test. Those errors are percentages of the all-electron HSE06 value, and a positive one lies on the side away from zero. With p or d spin, much of r²SCAN's and PBEsol's difference from HSE06 in a is this error in the core's treatment, so b and the atoms' spins compare the functionals more fairly. The field gradients weren't tested in that way. Quadrupole couplings of B, Zn, Ga, Ge and In may be somewhat off. Searching 61 defects again, with three times the random moves, found a lower state at 7 of their 183 stable charges (4%).", "definitions": "Couplings are for H = S·A·I, with the state's whole spin S, and include the sign of the isotope's magnetic moment. The isotropic part a is the contact term. The axial part b is half of the dipolar principal value of largest size, so an axial tensor has a + 2b along its axis and a − b across it. At g = 2, 28.0 MHz splits a line by 1 mT. Vzz is the electric field gradient's principal value of largest size, and η is |Vxx − Vyy|/|Vzz|. In the methods other than HSE06, b and Vzz are from the principal values whose axes lie nearest to HSE06's. An atom's spin is the net spin, in electrons, of all the space that is nearer to it than to any other atom, so a vacancy's is shared among its neighbours. The parts by angular momentum are those within its PAW sphere, which misses much of a diffuse orbital and can take in some of a neighbour's. Places are in Å from the defect's middle. They and the axes are in the Cartesian frame of the primitive cell below. A small v is a vacancy.", "notes": ["In the search this charge was never the lowest, at any Fermi level in the gap, so it would be seen only out of equilibrium, as after light or irradiation.", "In the search for starts this host's cell held electrons even around isovalent Zr, so a weakly held electron may be partly the host's own."], "structure_in_HSE06": {"in_words": "One Si lies 0.79 Å from a 7-fold site of Hf, with 3 O at 1.64 to 1.66 Å and 1 H at 1.88 Å. One H lies between the sites, with 1 O at 1.00 Å. Those two atoms are 1.88 Å apart.", "atoms_as_element_x_y_z_spin": ["Si 0.61 0.67 -0.25 0.39", "H -0.61 -0.67 0.25 0.22", "O -1.17 -1.11 0.96 0.09", "O 2.05 0.97 -0.99 0.03", "O -0.45 1.71 -0.95 0.07", "O 0.86 1.05 1.35 0.05", "O -1.44 -1.22 -1.65 0.02", "O 1.57 -1.46 1.03 0.03", "Hf -2.38 -2.45 -0.32 0.00", "Hf 0.00 -2.42 2.22 0.00", "O 1.50 -1.54 -1.68 0.03", "O -1.78 1.64 1.51 0.00", "Hf -2.70 -0.04 2.23 0.00"]}, "spin_on_all_atoms_by_element": {"HSE06": {"H": 0.22, "Hf": 0.03, "O": 0.36, "Si": 0.39}, "DD-PBE0": {"H": 0.22, "Hf": 0.03, "O": 0.36, "Si": 0.39}, "r²SCAN": {"H": 0.22, "Hf": 0.04, "O": 0.36, "Si": 0.39}, "PBEsol": {"H": 0.21, "Hf": 0.05, "O": 0.38, "Si": 0.36}}, "isotopes": {"²⁹Si": {"I": "1/2", "γ/2π_MHz/T": -8.465, "natural_abundance_percent": 4.6832, "tests_on_radicals": {"with s-like spin": {"all_electron_a_in_HSE06_MHz": -416, "VASP's_error_percent": {"HSE06": 1, "r²SCAN": -5, "PBEsol": 2}}, "with pure p spin": {"all_electron_a_in_HSE06_MHz": -145, "VASP's_error_percent": {"HSE06": 3, "r²SCAN": -15, "PBEsol": 8}}, "VASP's_error_in_b_in_HSE06_percent": -1}}, "¹H": {"I": "1/2", "γ/2π_MHz/T": 42.577, "natural_abundance_percent": 99.9885, "tests_on_radicals": {"with s-like spin": {"all_electron_a_in_HSE06_MHz": 1440, "VASP's_error_percent": {"HSE06": 0, "r²SCAN": 1, "PBEsol": 0}}}}, "¹⁷O": {"I": "5/2", "γ/2π_MHz/T": -5.774, "Q_barn": -0.0256, "natural_abundance_percent": 0.038, "tests_on_radicals": {"with s-like spin": {"all_electron_a_in_HSE06_MHz": -275, "VASP's_error_percent": {"HSE06": 3, "r²SCAN": 15, "PBEsol": 6}}, "with pure p spin": {"all_electron_a_in_HSE06_MHz": -58.8, "VASP's_error_percent": {"HSE06": 5, "r²SCAN": 69, "PBEsol": 19}}, "VASP's_error_in_b_in_HSE06_percent": 2}}, "¹⁷⁷Hf": {"I": "7/2", "γ/2π_MHz/T": 1.728, "Q_barn": 3.37, "natural_abundance_percent": 18.6, "tests_on_radicals": {"with pure d spin": "none", "with s-like spin": {"all_electron_a_in_HSE06_MHz": 511, "VASP's_error_percent": {"HSE06": 10, "r²SCAN": 10, "PBEsol": 12}}, "VASP's_error_in_b_in_HSE06_percent": -7}}}, "about_the_shells": "No symmetry was imposed on the runs. The approximate point group has those of the crystal's operations that keep the nearby atoms within 0.07 Å (0.2 Å in a flexible network, if its bonds match), and the main spins and their couplings within 15%, in HSE06 or on a mesh if one was run. Spins and tensors are averaged over it, since the supercell and its k-point often have less symmetry than the defect. Where they split like nuclei by more than that, the group found is too low. A shell is the nuclei of one element that lie about as far from the defect's middle and whose principal values match within about 5% of the largest, by symmetry or by chance. Its values are their mean, and its place, neighbours and axis are those of one of them. Only the defect's own atoms, those with the most spin and the most strongly coupled are given, and none that lies nearly as close to the defect's image in the next cell. The values are for one frozen structure, whose spin can be gathered on fewer atoms than ESR finds. A real centre that hops or tunnels between like distortions shows their average, and one on another of the host's sites may differ.", "approximate_point_group": "C1", "shells": [{"nucleus": "²⁹Si", "count": 1, "role": "the defect's own and the one with the most spin in HSE06", "place_Å": "0.61 0.67 -0.25", "neighbours": "3 O at 1.64 to 1.66 Å and 1 H at 1.88 Å", "spin_on_each_atom": {"HSE06": 0.393, "DD-PBE0": 0.39, "r²SCAN": 0.389, "PBEsol": 0.364}, "spin_in_its_sphere_in_HSE06": {"s": 0.121, "p": 0.16, "d": 0.018}, "isotropic_a_MHz": {"HSE06": -1119, "DD-PBE0": -1111, "r²SCAN": -1114, "PBEsol": -1041}, "axial_b_MHz": {"HSE06": -56.7, "DD-PBE0": -56.2, "r²SCAN": -55.7, "PBEsol": -50.7}, "principal_values_in_HSE06_MHz": [-1233, -1063, -1062], "axis_of_b_in_HSE06": "0.37 0.93 0.05"}, {"nucleus": "¹H", "count": 1, "role": "the defect's own", "place_Å": "-0.61 -0.67 0.25", "from_the_nearest_atom_with_the_most_spin_Å": 1.88, "neighbours": "1 O at 1.00 Å and 1 Hf at 2.57 Å", "spin_on_each_atom": {"HSE06": 0.221, "DD-PBE0": 0.22, "r²SCAN": 0.219, "PBEsol": 0.21}, "spin_in_its_sphere_in_HSE06": {"s": 0.001, "p": 0.021}, "isotropic_a_MHz": {"HSE06": -5.0, "DD-PBE0": -2.35, "r²SCAN": 5.57, "PBEsol": 18.4}, "axial_b_MHz": {"HSE06": 36.1, "DD-PBE0": 35.7, "r²SCAN": 36.7, "PBEsol": 32.1}, "principal_values_in_HSE06_MHz": [67.2, -42.0, -40.2], "axis_of_b_in_HSE06": "0.66 0.53 -0.53"}, {"nucleus": "¹⁷O", "count": 1, "place_Å": "-1.17 -1.11 0.96", "from_the_nearest_atom_with_the_most_spin_Å": 2.8, "neighbours": "1 H at 1.00 Å and 3 Hf at 2.16 to 2.26 Å", "spin_on_each_atom": {"HSE06": 0.087, "DD-PBE0": 0.086, "r²SCAN": 0.087, "PBEsol": 0.081}, "spin_in_its_sphere_in_HSE06": {"s": 0.008, "p": 0.074}, "isotropic_a_MHz": {"HSE06": -66.2, "DD-PBE0": -65.2, "r²SCAN": -68.8, "PBEsol": -60.8}, "core's_part_of_a_in_HSE06_MHz": 12.3, "axial_b_MHz": {"HSE06": -15.7, "DD-PBE0": -15.7, "r²SCAN": -15.8, "PBEsol": -14.3}, "principal_values_in_HSE06_MHz": [-97.6, -50.5, -50.4], "axis_of_b_in_HSE06": "-0.59 -0.56 0.59", "quadrupole_coupling_eQVzz/h_MHz": {"HSE06": -5.41, "DD-PBE0": -5.39, "r²SCAN": -5.42, "PBEsol": -4.99}, "η_in_HSE06": 0.3}, {"nucleus": "¹⁷O", "count": 1, "place_Å": "-0.45 1.71 -0.95", "from_the_nearest_atom_with_the_most_spin_Å": 1.64, "neighbours": "1 Si at 1.64 Å and 2 Hf at 2.19 to 2.21 Å", "spin_on_each_atom": {"HSE06": 0.073, "DD-PBE0": 0.073, "r²SCAN": 0.072, "PBEsol": 0.075}, "spin_in_its_sphere_in_HSE06": {"s": 0.007, "p": 0.057}, "isotropic_a_MHz": {"HSE06": -58.3, "DD-PBE0": -57.7, "r²SCAN": -60.4, "PBEsol": -54.0}, "core's_part_of_a_in_HSE06_MHz": 9.38, "axial_b_MHz": {"HSE06": -12.6, "DD-PBE0": -12.7, "r²SCAN": -12.8, "PBEsol": -12.2}, "principal_values_in_HSE06_MHz": [-83.6, -46.1, -45.2], "axis_of_b_in_HSE06": "-0.09 0.98 -0.18", "quadrupole_coupling_eQVzz/h_MHz": {"HSE06": -3.0, "DD-PBE0": -2.98, "r²SCAN": -2.83, "PBEsol": -2.75}, "η_in_HSE06": 1.0}, {"nucleus": "¹⁷O", "count": 1, "place_Å": "0.86 1.05 1.35", "from_the_nearest_atom_with_the_most_spin_Å": 1.66, "neighbours": "1 Si at 1.66 Å and 2 Hf at 2.10 to 2.26 Å", "spin_on_each_atom": {"HSE06": 0.052, "DD-PBE0": 0.052, "r²SCAN": 0.051, "PBEsol": 0.053}, "spin_in_its_sphere_in_HSE06": {"s": 0.004, "p": 0.039}, "isotropic_a_MHz": {"HSE06": -38.5, "DD-PBE0": -38.0, "r²SCAN": -39.4, "PBEsol": -34.5}, "core's_part_of_a_in_HSE06_MHz": 6.48, "axial_b_MHz": {"HSE06": -8.93, "DD-PBE0": -8.93, "r²SCAN": -8.86, "PBEsol": -8.59}, "principal_values_in_HSE06_MHz": [-56.3, -29.8, -29.3], "axis_of_b_in_HSE06": "0.43 0.63 0.64", "quadrupole_coupling_eQVzz/h_MHz": {"HSE06": -3.47, "DD-PBE0": -3.45, "r²SCAN": -3.39, "PBEsol": -3.21}, "η_in_HSE06": 0.95}, {"nucleus": "¹⁷O", "count": 1, "place_Å": "2.05 0.97 -0.99", "from_the_nearest_atom_with_the_most_spin_Å": 1.64, "neighbours": "1 Si at 1.64 Å and 2 Hf at 2.12 to 2.23 Å", "spin_on_each_atom": {"HSE06": 0.032, "DD-PBE0": 0.032, "r²SCAN": 0.03, "PBEsol": 0.032}, "spin_in_its_sphere_in_HSE06": {"s": 0.003, "p": 0.024}, "isotropic_a_MHz": {"HSE06": -25.7, "DD-PBE0": -25.6, "r²SCAN": -26.8, "PBEsol": -24.6}, "core's_part_of_a_in_HSE06_MHz": 3.83, "axial_b_MHz": {"HSE06": -5.66, "DD-PBE0": -5.67, "r²SCAN": -5.59, "PBEsol": -5.39}, "principal_values_in_HSE06_MHz": [-37.0, -20.3, -19.8], "axis_of_b_in_HSE06": "0.75 0.62 -0.21", "quadrupole_coupling_eQVzz/h_MHz": {"HSE06": 3.31, "DD-PBE0": 3.28, "r²SCAN": 3.16, "PBEsol": 3.06}, "η_in_HSE06": 0.74}, {"nucleus": "¹⁷O", "count": 1, "place_Å": "1.50 -1.54 -1.68", "from_the_nearest_atom_with_the_most_spin_Å": 2.78, "neighbours": "3 Hf at 2.06 to 2.13 Å", "spin_on_each_atom": {"HSE06": 0.033, "DD-PBE0": 0.034, "r²SCAN": 0.033, "PBEsol": 0.035}, "spin_in_its_sphere_in_HSE06": {"s": 0.002, "p": 0.017}, "isotropic_a_MHz": {"HSE06": -18.8, "DD-PBE0": -18.6, "r²SCAN": -21.0, "PBEsol": -16.8}, "core's_part_of_a_in_HSE06_MHz": 2.66, "axial_b_MHz": {"HSE06": -3.83, "DD-PBE0": -3.86, "r²SCAN": -3.9, "PBEsol": -3.82}, "principal_values_in_HSE06_MHz": [-26.5, -15.0, -15.0], "axis_of_b_in_HSE06": "-0.59 0.62 0.51", "quadrupole_coupling_eQVzz/h_MHz": {"HSE06": 1.57, "DD-PBE0": 1.54, "r²SCAN": 1.5, "PBEsol": 1.35}, "η_in_HSE06": 0.78}, {"nucleus": "¹⁷⁷Hf", "count": 1, "place_Å": "-0.07 2.70 2.25", "from_the_nearest_atom_with_the_most_spin_Å": 3.29, "neighbours": "7 O at 2.09 to 2.28 Å", "spin_on_each_atom": {"HSE06": 0.004, "DD-PBE0": 0.004, "r²SCAN": 0.004, "PBEsol": 0.005}, "spin_in_its_sphere_in_HSE06": {"d": 0.003}, "isotropic_a_MHz": {"HSE06": 7.08, "DD-PBE0": 7.34, "r²SCAN": 7.3, "PBEsol": 9.28}, "axial_b_MHz": {"HSE06": 0.62, "DD-PBE0": 0.64, "r²SCAN": 0.62, "PBEsol": 0.74}, "principal_values_in_HSE06_MHz": [8.33, 6.51, 6.4], "axis_of_b_in_HSE06": "0.74 -0.67 -0.01"}], "agreement_between_methods": {"about": "Each is against HSE06. The overlap is 1 − Σ|s − s′|/Σ(|s| + |s′|) over all atoms, and is 1 where their spins are the same. The counts and the mean are over the shells above that have a principal value of 5 MHz or more in HSE06, and the mean is of the changes' sizes, in the principal value whose axis lies nearest to that of HSE06's largest. DD-PBE0 has nearly HSE06's share of exact exchange in this host, so their agreement is little test.", "DD-PBE0": {"overlap_of_the_atoms'_spins": 0.99, "shells_with_the_same_sign_of_a": "8 of 8", "same_strongest_shell": true, "mean_change_in_the_largest_principal_value_percent": 1}, "r²SCAN": {"overlap_of_the_atoms'_spins": 0.99, "shells_with_the_same_sign_of_a": "7 of 8", "same_strongest_shell": true, "mean_change_in_the_largest_principal_value_percent": 5}, "PBEsol": {"overlap_of_the_atoms'_spins": 0.95, "shells_with_the_same_sign_of_a": "7 of 8", "same_strongest_shell": true, "mean_change_in_the_largest_principal_value_percent": 12}}, "host_crystal": {"space_group": "Pca2_1", "primitive_cell_Å": ["0.0000 5.0301 0.0000", "0.0000 0.0000 5.0588", "5.2461 0.0000 0.0000"], "supercell_matrix": [[-2, 1, -1], [1, -2, -1], [-1, -2, 1]], "nearest_image_Å": 12.4}, "run_times": ["a rough start in PBEsol or PBEsol+U, an HSE06 relaxation, and the couplings in HSE06 and then in the three other methods, in VASP (145 atoms): 6,065 s on 16 vCPUs (AMD EPYC)."]}